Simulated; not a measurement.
{"formula": "AgHgNpCl6", "space_group": "P312", "property": "effective masses", "method": {"name": "r²SCAN+rVV10 without spin–orbit coupling or phonons, as the bare bands' conductivity masses, averaged over each edge's carriers at 300 K", "program": "The DFT code and BoltzTraP2 26.3.1"}, "notes": ["A carrier's mass is the harmonic mean over directions.", "The distance to the next band is the least at one k-point, among the states within 0.1 eV of the edge.", "A density-of-states mass is that of one band with both spins which would hold as many carriers.", "The moments are held in their order, which a real crystal may have lost at 300 K. Another order, even of nearly the same energy, can halve or double a heavy mass.", "In reality an actinide's 5f bands are much changed by spin–orbit coupling and by correlation, which are left out, so the figures for any edge that is made of them are only a rough guide.", "Coordinates of k are in the reciprocal axes of the conventional cell.", "The remaining notes are on the crystal's structure and ground state.", "A partly filled 5f shell has several states in r²SCAN, and a calculation can end in one that is up to 0.1 eV per atom above the lowest, with another gap and another ranking of the magnetic orders.", "The ground state's moments on neptunium are the spins alone, without the orbital moments that spin–orbit coupling brings. The real moments on neptunium, and their order, may be quite different, or they may vanish.", "r²SCAN puts the filled 5f levels of neptunium too high and the empty ones too low, so the real gap may be much wider than r²SCAN's, as it was by 1.5 to 2 eV in our tests of three dioxides.", "With spin–orbit coupling a gap in r²SCAN+rVV10 is usually too narrow, so it needn't be nearer the real one than the gap without.", "r²SCAN+rVV10 can choose the wrong magnetic order, or give one to a crystal that really has none."], "caution": "Some of these results are doubtful; see the notes after them.", "values": {"electron_mass_mₑ": 0.47, "electron_masses_by_direction_mₑ": {"in the ab plane": 0.52, "along c": 0.4}, "electron_density_of_states_mass_mₑ": 0.29, "effective_density_of_conduction_states_at_300_K_per_cm3": 4e+18, "conduction_bottom_at": "Γ", "distance_to_the_next_conduction_band_of_its_spin_eV": 2.06, "distance_to_the_conduction_bottom_of_the_other_spin_eV": 0.12, "hole_mass_mₑ": 8.8, "hole_masses_by_direction_mₑ": {"in the ab plane": 15, "along c": 4.8}, "hole_density_of_states_mass_mₑ": 6.9, "effective_density_of_valence_states_at_300_K_per_cm3": 4.5e+20, "valence_top_at": "near k = (0.34, 0.31, 0.2)", "distance_to_the_next_valence_band_of_its_spin_eV": 0.07, "distance_to_the_valence_top_of_the_other_spin_eV": 1.33}, "structure": {"cell": {"a": 6.633, "c": 6.222}, "sites": [["Ag", "1a", 0, 0, 0], ["Hg", "1d", "1/3", "2/3", 0.5], ["Np", "1e", "2/3", "1/3", 0], ["Cl", "6l", 0.3311, 0.0006, 0.7421]], "relaxed_in": "r²SCAN+rVV10", "starting_structure": "a calculated one from the Alexandria database"}, "ground_state": {"method": "r²SCAN+rVV10", "program": "dft", "energy_above_hull_meV_per_atom": 84, "magnetic_order": "ferromagnetic", "kind_of_order_is_decided_in_this_method": false}, "notes_on_the_results": {"notes": ["Spin–orbit coupling, which is left out, takes much of r²SCAN+rVV10's gap, so the real masses may be far from these, and even several times lighter.", "The gap of these bands, 0.41 eV, is well under HSE06's, 1.51, so their edges may be other states than the real ones, or have other shapes.", "The remaining notes are on the crystal's structure and ground state.", "The crystal's relaxation moved far from the starting structure.", "The crystal's strongest bonds, judged by their lengths, formed layers before its relaxation, and now form a three-dimensional network.", "The magnetic order is undecided, since the states that were compared may fill their orbitals differently."], "on_the_method": {"known_error": "We have no test on magnets or on bands as narrow as its holes', whose masses depend strongly on the functional, and whose real carriers often hop as small polarons."}}, "run_times": {"this_property": ["r²SCAN+rVV10 single point with band energies, 5 runs (9 atoms, 192 k-points, spin-polarised): from 2.2 min (bands at 50 k-points) to 4.1 min (bands at 320 k-points) on 16 vCPUs (Intel Xeon), summing to 17 min.", "r²SCAN+rVV10 single point with band energies (9 atoms, 192 k-points, bands at 1 k-point, spin-polarised): 6.3 min on 4 vCPUs (Intel Xeon).", "BoltzTraP2, band interpolation and Boltzmann transport (9 atoms, 6 bands, 193 irreducible k-points): 5 s on 4 vCPUs (AMD EPYC).", "Together these used 4.9 vCPU-hours."]}}